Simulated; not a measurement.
{"formula": "NaMg2NpO6", "space_group": "R3", "property": "relaxed structure and formation energy", "method": {"name": "r²SCAN", "program": "dft", "known_error": "On compounds of Pa to Cm in our tests, with or without rVV10, it missed over 50 measured formation enthalpies by 0.07 to 0.08 eV per atom and 147 volumes by 2.2% on average."}, "notes": ["A learned potential took the relaxation's first steps, and DFT finished it. No distortion of lower symmetry was looked for, except any that an order of spins or orbitals brings, so the crystal may be unstable against one.", "The values with spin–orbit coupling rest on a further run, with no atom moved. All the others leave it out. With Pa to Cm we haven't tested the coupling's effect on the formation energy against measurement, and it can differ much between functionals and between programs.", "The hull is built from a list of measured and predicted phases of these elements, in the same method. Most of those were relaxed by a learned potential and then loosely by DFT, which in a few left the potential's cell as it was.", "In our tests the cohesive energies of Th to Cm missed by up to 1 eV per atom.", "A label such as Mg1 counts that element's sites, in the structure's order.", "The formation energy is relative to bcc Na, hcp Mg, α-Np and O₂ molecules.", "Our list of phases has no other structure of this formula, so none was compared.", "Neptunium has no stable isotope, so this crystal is radioactive.", "Where empty 5f levels set the gap, that in r²SCAN can be far narrower than a hybrid functional's, and we haven't tested it against measurement.", "With spin–orbit coupling a gap in r²SCAN is usually too narrow, so it needn't be nearer the real one than the gap without."], "values": {"formation_energy_eV_per_atom": -2.661, "energy_above_hull_meV_per_atom": 93, "cohesive_energy_eV_per_atom": 5.25, "band_gap_eV": 1.4, "gap_is_direct": false, "least_direct_gap_eV": 1.43, "density_g_per_cm3": 5.54, "volume_Å3_per_atom": 12.13, "magnetic_order": "none", "formation_energy_with_spin_orbit_eV_per_atom": -2.703, "band_gap_with_spin_orbit_eV": 1.12, "least_direct_gap_with_spin_orbit_eV": 1.15, "dimensions_of_bonding": 3, "is_polar": true, "nearest_neighbours_Å": {"Np–O": 2.0, "Mg–O": 2.04, "Na–O": 2.27}, "neighbours": {"Na": "6 O (3 at 2.27 and 3 at 2.46 Å) [NaO₆ octahedron, angles 76 to 106°]", "Mg1": "6 O (3 at 2.04 and 3 at 2.17 Å) [MgO₆ octahedron, angles 79 to 99°]", "Mg2": "6 O (3 at 2.04 and 3 at 2.28 Å) [MgO₆ octahedron, uneven bonds, angles 71 to 102°]", "Np": "6 O (3 at 2.00 and 3 at 2.04 Å) [NpO₆ octahedron, angles 83 to 99°]", "O1": "1 Np at 2.04 Å, 2 Mg at 2.04 and 2.17 Å and 1 Na at 2.46 Å", "O2": "1 Np at 2.00 Å, 2 Mg at 2.04 and 2.28 Å and 1 Na at 2.27 Å"}, "shortest_distances_of_other_pairs_Å": {"Mg–Np": 2.97, "Na–Mg": 3.0, "Na–Np": 3.77, "Mg–Mg": 3.79}, "lowest_mixture_of_other_formulas": [{"formula": "Na2Np2O7", "space_group": "C2/m", "share_of_atoms": 0.55, "formation_energy_eV_per_atom": -2.841, "structure_is_by_analogy": true}, {"formula": "MgO", "space_group": "Fm-3m", "share_of_atoms": 0.4, "formation_energy_eV_per_atom": -2.973, "structure_is_from": "the Materials Project"}, {"formula": "O2", "space_group": "C2/m", "share_of_atoms": 0.05, "formation_energy_eV_per_atom": -0.028, "structure_is_from": "the Materials Project"}], "energy_above_that_mixture_meV_per_atom": 93}, "structure": {"cell": {"a": 5.374, "c": 14.543}, "sites": [["Na", "3a", 0, 0, 0], ["Mg", "3a", 0, 0, 0.2063], ["Mg", "3a", 0, 0, 0.7231], ["Np", "3a", 0, 0, 0.519], ["O", "9b", 0.0048, 0.3428, 0.7854], ["O", "9b", 0.0718, 0.7087, 0.2738]], "relaxed_in": "r²SCAN", "before_relaxation": {"source": "a calculated one from the Alexandria database", "space_group": "R3", "cell": {"a": 5.434, "c": 14.748}, "sites": [["Na", "3a", 0, 0, 0], ["Mg", "3a", 0, 0, 0.2071], ["Mg", "3a", 0, 0, 0.7244], ["Np", "3a", 0, 0, 0.5202], ["O", "9b", 0.0024, 0.3417, 0.7866], ["O", "9b", 0.0728, 0.7094, 0.2744]]}}, "notes_on_the_results": {"notes": ["Through its 6 O, Na shares a face with 1 Mg, edges with 3 Mg, and corners with 3 Mg and 6 Np. Through its 6 O, Mg1 shares a face with 1 Na, edges with 3 Np, and corners with 3 Na and 6 Mg (Mg–O–Mg 129 to 143°). Through its 6 O, Mg2 shares a face with 1 Np, edges with 3 Na, and corners with 6 Mg (Mg–O–Mg 129 to 143°) and 3 Np. Through its 6 O, Np shares a face with 1 Mg, edges with 3 Mg, and corners with 6 Na and 3 Mg.", "No moments survive from a start with parallel spins.", "The band gap is indirect, from a point near k = (0.23, 0.17, 0.62) to Γ. The least direct gap lies at a point near k = (0.23, 0.17, 0.63). Here k is in the reciprocal axes of the conventional cell."]}, "run_times": {"relaxation_and_ground_state": ["The learned potential PET-OMat, first guess at the structure, which DFT may not use (10 atoms): 10 s on 4 vCPUs (AMD EPYC).", "r²SCAN single point, 3 runs (10 atoms): from 6 s (4×4×4 k-mesh) to 34 s (98 k-points, spin-polarised) on 4 vCPUs (Intel Xeon), summing to 65 s.", "r²SCAN single point (10 atoms, 98 k-points, spin-polarised): 34 s on 16 vCPUs (Intel Xeon).", "r²SCAN relaxation (10 atoms, 98 k-points, 8 steps): 65 s on 4 vCPUs (Intel Xeon).", "r²SCAN single point with band energies, 3 runs (10 atoms, 98 k-points): from 9 s (bands at 15 k-points) to 25 s (bands at 92 k-points) on 4 vCPUs (Intel Xeon), summing to 48 s.", "r²SCAN+SOC single point with band energies (10 atoms, 4×4×4 k-mesh, bands at 10 k-points): 39 s on 4 vCPUs (Intel Xeon).", "r²SCAN+SOC single point with band energies (10 atoms, 4×4×4 k-mesh, with a search for the band edges over many further k-points): 80 s on 16 vCPUs (Intel Xeon).", "Together these used 46 vCPU-minutes."]}}